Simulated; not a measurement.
{"formula": "YbS", "space_group": "Fm-3m", "property": "relaxed structure and ground state", "method": {"name": "B3LYP", "program": "our DFT code", "in_general": "The crystal is relaxed with density functional theory in our DFT code, a plane-wave PAW code, using B3LYP, a hybrid functional that was fitted to molecules, with a fifth of exact exchange, with spin. DFT starts from a learned potential's guess (PET-MAD or PET-OMat) where that lies near the starting structure, and from the starting structure too where the guess goes far. A few collinear magnetic orders are tried wherever a moment survives, and the relaxation keeps the starting symmetry unless such an order lowers it. All this is at 0 K, for perfectly ordered crystals, without zero-point energy, spin–orbit coupling, a Hubbard U or long-range dispersion forces. Here r²SCAN relaxes each crystal first and searches its magnetic orders. B3LYP then relaxes it again on a coarser k-mesh, and its energy is corrected to the usual mesh by the change that r²SCAN shows between the two. In HSE06, where we tested it, that leaves an error of about 2 meV per atom in an insulator, and up to 20 in a metal. Where both functionals give a crystal no moments and a gap of over 0.15 eV, and r²SCAN shows that the coarser mesh displaces its structure, that is corrected in the same way.", "caveats": ["With divalent ytterbium a hybrid's gap can depend on the code. In HSE06, on the same structures of YbS, YbSe and YbTe, VASP's gap was narrower than that of our DFT code by 12 to 17%, which is about 0.1 eV. In those DFT code is probably nearer to HSE06's own result, since its all-electron and PAW gaps differed by 1% in YbSe, though no independent code has confirmed that. YbB₆ went the other way, with a small gap in VASP and none in our DFT code."]}, "notes": ["Yb's 4f electrons are in the valence. Functionals often place such levels poorly, and we haven't tested B3LYP on them."], "values": {"volume_Å3_per_atom": 24.19, "density_g_per_cm3": 7.04, "formation_energy_eV_per_atom": -2.337, "band_gap_eV": 1.6, "least_direct_gap_eV": 1.76, "magnetic_order": "none"}, "structure": {"cell": {"a": 5.784}, "sites": [["Yb", "4a", 0, 0, 0], ["S", "4b", 0.5, 0.5, 0.5]], "relaxed_in": "B3LYP", "starting_structure": "a measured one from the Crystallography Open Database", "before_relaxation": {"space_group": "Fm-3m", "cell": {"a": 5.677}, "sites": [["Yb", "4a", 0, 0, 0], ["S", "4b", 0.5, 0.5, 0.5]]}}, "measured": ["Measured at an unlisted temperature: a = 5.677 Å (Valence Instab. Relat. Narrow-Band Phenom., Proc. Int. Conf., page 61, 1977; COD 1538573). The relaxed volume is 5.8% larger."], "notes_on_the_results": {"notes": ["Relaxed YbS: space group Fm-3m, 2 atoms in the primitive cell, 24.19 Å³ per atom, 7.04 g/cm³", "Neighbours: Yb has 6 S at 2.89 Å [YbS₆ octahedron]. S has 6 Yb at 2.89 Å.", "Formation energy: −2.337 eV per atom, from fcc Yb (space group Fm-3m) and orthorhombic S₈ (space group Fddd).", "Magnetism: no moments. No lower state with moments came from a search in r²SCAN.", "B3LYP began from r²SCAN's result, and ran on a coarser k-mesh. r²SCAN makes this crystal a metal, unlike B3LYP, so it can't correct the energy for that mesh, which may leave it off by up to about 20 meV per atom.", "r²SCAN had relaxed the crystal to 21.46 Å³ per atom.", "Band gap (B3LYP): 1.60 eV, indirect, from Γ to X. The least direct gap is 1.76 eV, at X. On this structure r²SCAN has no gap."]}, "run_times": {"this_calculation": ["Our DFT code, r²SCAN single point, 6 runs (2 atoms): from 2 s (11×11×11 k-mesh, light settings) to 8 s (11×11×11 k-mesh, spin-polarised, light settings) on 4 vCPUs (Intel Xeon), summing to 26 s.", "Our DFT code, r²SCAN relaxation, 2 runs (2 atoms): 20 s (17×17×17 k-mesh, 2 steps) and 39 s (12×12×12 k-mesh, 7 steps) on 4 vCPUs (Intel Xeon).", "Our DFT code, B3LYP relaxation (2 atoms, 1,024 k-points, 5 steps): 1.9 min on 16 vCPUs (Intel Xeon).", "Our DFT code, r²SCAN single point with band energies (2 atoms, 1,024 k-points, bands at 145 k-points): 4 s on 4 vCPUs (Intel Xeon).", "Our DFT code, B3LYP single point (2 atoms, 7×7×7 k-mesh): 6 s on 16 vCPUs (Intel Xeon).", "Our DFT code, B3LYP single point with band energies (2 atoms, 7×7×7 k-mesh, bands at 2 k-points): 10 s on 16 vCPUs (Intel Xeon).", "Together these used 40 vCPU-minutes."]}}